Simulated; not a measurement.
{"formula": "Mg16Al12Sb", "space_group": "Cm", "property": "Mössbauer parameters", "of": {"nucleus": "121Sb"}, "method": {"name": "r²SCAN", "program": "dft", "known_error": "In our tests its isomer shifts missed 16 measured ones by 0.5 mm/s on average, and its quadrupole couplings missed 83 measured ones of various elements, three of them Sb's, by 10% in the median."}, "notes": ["The parameters are for atoms at rest. Velocities are for the γ ray of 37.13 keV. The coupling is eQVzz, for the ground level's tabulated quadrupole moment Q of −543 mb (Stone, IAEA, INDC(NDS)-0833, 2021).", "The isomer shift is against InSb, from the density at the nucleus by a straight line that is fitted to the measured shifts of 16 sites. In our tests that line put InSb itself at +0.47 mm/s, and not at zero. How well it ranks similar crystals hasn't been tested.", "Spin–orbit coupling is left out, which can move the gradients at and beside Sb. In our tests it moved some heavy elements' by next to nothing, and Bi's in Bi₂Se₃ by over half."], "caution": "Some of these results are doubtful; see the notes after them.", "structure": {"cell": {"a": 10.5, "b": 14.596, "c": 9.083, "beta": 123.76}, "sites": [["Mg", "2a", 0, 0, 0], ["Mg", "2a", 0, 0, 0.3401], ["Mg", "2a", 0.3111, 0, 0.0502], ["Mg", "2a", 0.3415, 0, 0.6692], ["Mg", "4b", 0.0168, 0.308, 0.6602], ["Mg", "4b", 0.0376, 0.3623, 0.3409], ["Mg", "4b", 0.1997, 0.2018, 0.0227], ["Mg", "4b", 0.3297, 0.3219, 0.3527], ["Mg", "4b", 0.35, 0.3392, 0.7418], ["Mg", "4b", 0.4434, 0.1544, 0.942], ["Al", "2a", 0.6338, 0, 0.1709], ["Al", "2a", 0.8283, 0, 0.5192], ["Al", "4b", 0.0962, 0.094, 0.7084], ["Al", "4b", 0.1828, 0.1868, 0.5234], ["Al", "4b", 0.2318, 0.4047, 0.996], ["Al", "4b", 0.265, 0.0925, 0.3289], ["Al", "4b", 0.4957, 0.3148, 0.1541], ["Sb", "2a", 0.6426, 0, 0.6605]], "relaxed_in": "r²SCAN", "starting_structure": "a calculated one from the Alexandria database"}, "values": {"sites": {"Sb": {"isomer_shift_mm_per_s": -1.46, "quadrupole_coupling_mm_per_s": -2.88, "Vzz_1e21_V_per_m2": 6.57, "asymmetry": 0.3, "Vzz_axis": "at 41° to its shortest bond (to Al)"}}}, "ground_state": {"method": "r²SCAN", "program": "dft", "energy_above_hull_meV_per_atom": 50, "magnetic_order": "none"}, "notes_on_the_results": {"notes": ["At Sb, a coarser mesh of k-points changes the quadrupole coupling by 0.26 mm/s.", "By Löwdin's projections, Sb's valence shell holds 1.77 s and 3.99 p electrons, of which the p orbital along the axis of Vzz holds 1.18 electrons, and the two across it 1.41 each on average. These counts move charge from anions to cations, so they compare only between sites with like neighbours, and to about 0.03 electron. In our tests such counts followed large changes of a gradient, but not always those of about 10%. In a few test crystals an s electron was worth about −19 mm/s of shift, and a p electron +1."]}, "run_times": {"this_property": ["r²SCAN single point with electric field gradients, 2 runs (29 atoms): 27 s (96 k-points) and 41 s (180 k-points) on 16 vCPUs (AMD EPYC).", "r²SCAN single point (29 atoms, 180 k-points): 63 s on 16 vCPUs (AMD EPYC).", "Together these used 35 vCPU-minutes."]}}